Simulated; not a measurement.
{"fragment": "CO", "formula": "CO", "covered_by": "Al(CH3)*, 4 in the cell, or 4.0 a nm²", "face": "RhAl(110)", "about": "Part of a network of reactions for the thermal atomic layer deposition of RhAl on itself. The slab was cut from the crystal at rev-vdW-DF2's lattice (a = 2.990 Å), and is 6.4 Å thick, with its lowest 50% of atoms held and Al and Rh outermost. In rev-vdW-DF2 it had the lowest surface energy of 8 endings of 5 low-index faces that aren't polar, each in its smallest cell, at chemical potentials midway between those of the film's equilibria with its two neighbouring solids. In rev-vdW-DF2's tests of this slab with Cl, CO and an adatom, a finer k-mesh than the energies' moved an energy of adsorption by up to 0.04 eV (2.3%), a wider cell (where the site was the same) by 0.009 eV (0.5%), and more held layers by 0.06 eV (3.7%), where the percentages are of those energies' mean size.", "method": "Plane-wave PAW DFT in our DFT code. rev-vdW-DF2 made the structures and vibrations, from starts that learned potentials proposed, and r²SCAN+rVV10, optB88-vdW and RPBE are single points on those structures. optB88-vdW is close kin to rev-vdW-DF2, so their agreement shows little. RPBE has no dispersion, so it binds large fragments too weakly, to the slab and to each other. A star marks what is adsorbed. Energies are electronic, with no zero-point energy unless they say so. PET-MAD ran with D3 dispersion. The slab is Al32Rh32, with its lowest 32 atoms held, in a cell of 1.01 nm² by 25 Å, with a dipole correction. Its k-mesh is 2×2 shifted for structures and 3×3 for energies, which are extrapolated from a Gaussian smearing of 0.2 eV. Each energy had a search for lower electronic states. rev-vdW-DF2's also tested for a magnet, and the other methods have spin only where it found one. In a bond or a structure the slab's atoms are marked (s) and the layer's (l), and z is from the slab's highest atom under the layer alone. Atoms count as bonded within 1.22 times the sum of their covalent radii plus 0.1 Å, and hollows of different stacking aren't told apart. Wavenumbers are with the slab held still, so by the reduced mass the stretch of a bond to one of its atoms is too low, by up to about half where that atom is much the lighter. The layer is held still too, so the stretch of a heavy atom's bond to one of its light atoms can be several times too low. The layer's copies are spectators, and whatever the equation names is added to them. Every structure has that same count, which stay whole on the slab but are arranged anew, and its energy is taken against the layer alone, as its own search arranged it, which needn't be the lowest way. What is added can squeeze the spectators into the rest of a small cell, which can cost more than on a wide face at this coverage. Only a metal atom that is added, bare or in a complex, may bond to spectators, and not if one of its ligands is their like. Any other bond to one counts as another species, and so as another step. Whether such a layer would form, or last at a process's temperature, isn't tested here.", "the_layer_alone_in_rev-vdW-DF2": {"copies_by_their_bonds": {"Al to 2 Al and 2 Rh": 4}}, "known_errors": ["Against 9 binding energies of H, O and small molecules on Ru, Rh and Ir, derived from measurements, the mean absolute error was 0.33 eV (29% of the mean size) in rev-vdW-DF2, 0.49 (43%) in r²SCAN+rVV10, 0.33 (29%) in optB88-vdW and 0.29 (25%) in RPBE. In rev-vdW-DF2, all of them were too strong. RPBE's error is mostly that of NH₃ and two alkanes, which it binds too weakly or not at all. In rev-vdW-DF2, 7 differences between them of over 0.2 eV (0.61 on average) were 25% off, and 100% had the right sign. So rev-vdW-DF2 missed our pass mark (0.2 eV and 25%, with differences under 50% off and 85% right in sign). Trends between faces are barely tested. No measured case had a halogen, a precursor or a large ligand, or was on Mo or a compound.", "That check is of clean faces. Among spectators only two values were checked, water's binding among O on Ru and CO's barrier to burning among O on Rh (with 0.44 of a layer, against the measured 0.5), and the mean absolute error was 0.18 eV (20% of the mean size) in rev-vdW-DF2, 0.33 (37%) in r²SCAN+rVV10, 0.18 (21%) in optB88-vdW and 0.27 (30%) in RPBE. These are too few for a pass.", "A lower arrangement may exist. A fragment that is no step's reactant has seldom had such a start.", "Of 161 random states and tops on covered faces, a search twice as long from another seed found one lower by over 0.1 eV for 29 (18%), by 1.12 eV at most, and only a higher one for 25. It found one for 1 of the 2 that had none.", "In 14 random cases with no spin in the narrower cells, VASP's r²SCAN+rVV10 gave the saddles' heights over their two ends within 0.008 eV of this program's on average (1.0% of their mean size), and 0.04 eV at worst."], "search": "The learned potential PET-MAD relaxed 72 starts, and then 32 changes to the lowest. Another learned potential relaxed the lowest again. DFT relaxed 4 of the proposed structures.", "reaction": "CO(g) → CO*", "its_energy_eV": {"covered": {"rev-vdW-DF2": -1.87, "r²SCAN+rVV10": -2.05, "optB88-vdW": -1.81, "RPBE": -1.47, "range": "0.58 eV, 32% of their mean size (0.24 eV without RPBE)", "signs": "agree"}, "clean": {"rev-vdW-DF2": -1.88, "r²SCAN+rVV10": -2.06, "optB88-vdW": -1.81, "RPBE": -1.52}}, "rise_from_the_clean_face_eV": {"rev-vdW-DF2": 0.01, "r²SCAN+rVV10": 0.02, "optB88-vdW": 0.01, "RPBE": 0.05, "range": "0.04 eV, of values near zero (0.01 eV without RPBE)", "signs": "too near zero to tell"}, "in_rev-vdW-DF2": {"bonded": "C to 1 Rh", "bonded_on_the_clean_face": "C to 1 Rh", "bonds_to_the_slab_Å": {"C1–Rh(s)": [1.86]}, "own_bonds_Å": {"C1–O2": 1.16}, "bader_charge_e": -0.24, "bader_charges_e": {"C1": 0.9, "O2": -1.14}, "work_function_eV": {"the_layer_alone": 4.25, "with_it": 4.34}, "wavenumbers_cm-1": "56 61 402 411 433 1951", "to_the_nearest_spectators_Å": ["C1–Al(l) 4.29", "C1–Al(l) 4.36", "C1–Al(l) 4.47"], "structure_Å": "C1 0.00 0.00 1.83; O2 0.00 0.00 2.99; Rh(s) -0.01 -0.01 -0.03; Al(l) 2.48 3.51 1.81; Al(l) -2.52 -3.56 1.82; Al(l) -4.31 1.19 1.78"}, "run_times": ["a search for a fragment's layers with the learned potential PET-MAD (124 atoms): 4,062 s on 16 vCPUs (AMD EPYC).", "anneals by molecular dynamics, and relaxations with a learned potential, and not DFT (84 atoms): 36 s on one shared H100.", "relaxations with a learned potential, and not DFT, 2 runs (84 to 86 atoms): 1 s each on one shared H100.", "rev-vdW-DF2 relaxation of a slab in our DFT code, 8 runs (84 to 86 atoms): 110 to 316 s each on 16 vCPUs (AMD EPYC, Intel Xeon).", "rev-vdW-DF2 single point on a slab in our DFT code, with a search for lower electronic states, 3 runs (84 to 86 atoms): 19 to 257 s each on 16 vCPUs (AMD EPYC).", "a search for a fragment's poses with the learned potential PET-MAD (66 atoms): 90 s on 16 vCPUs (AMD EPYC).", "a search for a fragment's poses among spectators with the learned potential PET-MAD (86 atoms): 217 s on 16 vCPUs (AMD EPYC).", "r²SCAN+rVV10 single point on a slab in our DFT code, with a search for lower electronic states, 2 runs (84 to 86 atoms): 103 to 134 s each on 16 vCPUs (AMD EPYC).", "optB88-vdW single point on a slab in our DFT code, with a search for lower electronic states, 2 runs (84 to 86 atoms): 39 to 54 s each on 16 vCPUs (AMD EPYC, Intel Xeon).", "RPBE single point on a slab in our DFT code, with a search for lower electronic states, 2 runs (84 to 86 atoms): 28 to 29 s each on 16 vCPUs (AMD EPYC).", "rev-vdW-DF2 force constants of an adsorbate by finite differences in our DFT code (86 atoms): 271 s on 16 vCPUs (Intel Xeon)."]}